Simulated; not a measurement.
{"formula": "La2IrAu", "space_group": "R-3m", "property": "orbital make-up of the electronic states", "method": {"name": "r²SCAN, with Löwdin's projections of the states", "program": "our DFT code", "known_error": "In our tests on 61 crystals, our DFT code and VASP agreed within 0.05 eV on a centre and 1 point on a share nine times in ten, but another choice of orbitals often changes a share by 10 to 60% of itself, and typically moves a centre by 0.1 eV, or by 0.3 for an early metal's d and 0.7 for a metal's p."}, "notes": ["Our DFT code projects the states on free atoms' orbitals, made orthogonal by Löwdin's method, and our own script averages over energy, so counts and shares are approximate.", "A shell's centre is the mean energy of the middle 80% of its filled states, over all its element's atoms, and its marks are the means around their 10% and 90% points. Its count includes its share of the bonds, so a formally empty shell has one too.", "Energies are from the Fermi level, and states are counted down to −12 eV, or −17 for La 5d. A shell may have gaps between its marks, so its centre is a mean and needn't be a level. Weight in a distant band can pull a mark far out, and the centre too.", "Densities of states are of both spins, and are converged to about 5%, except beside narrow peaks and in dips. Those at the Fermi level are averaged over about 0.1 eV, so beside a steep edge they take in its tail.", "The rest of the states lies in shells that aren't named, such as most elements' outer s, or in no orbital, as between the atoms. Most metals' empty p shells aren't projected on, so their neighbours' counts and shares take in part of that weight.", "The d shell of La is wide enough to take in part of the neighbours' states, so its weight in the filled states and at the Fermi level can be too high.", "The f shell of La is empty in the free atom, so its count is mixed in from other states, and its weight in the filled states and at the Fermi level depends much on the projection.", "These states are calculated without spin–orbit coupling, which would split Au 5d and Ir 5d."], "values": {"filled_shells": {"La 5d": {"electrons_per_atom": 2.1, "centre_eV": -2.58, "lower_mark_eV": -4.8, "upper_mark_eV": -0.4}, "La 4f": {"electrons_per_atom": 0.2, "centre_eV": -2.21, "lower_mark_eV": -3.9, "upper_mark_eV": -0.4}, "Ir 5d": {"electrons_per_atom": 8.1, "centre_eV": -2.47, "lower_mark_eV": -3.2, "upper_mark_eV": -2.0}, "Au 5d": {"electrons_per_atom": 9.6, "centre_eV": -4.89, "lower_mark_eV": -5.1, "upper_mark_eV": -4.5}}, "states_at_the_fermi_level_per_eV_per_atom": 0.41, "mean_states_per_eV_per_atom_in_ranges_from_the_fermi_level": {"−1.5 to 0 eV": 0.33, "−0.3 to 0 eV": 0.44, "0 to 0.3 eV": 0.52, "0 to 1.5 eV": 1.0}, "shares_at_the_fermi_level_percent": {"La 5d": 55, "La 4f": 6, "Ir 5d": 5, "Au 5d": 2, "the rest": 32}, "states_at_the_fermi_level_per_eV_per_atom_of_its_element": {"La 5d": 0.45, "La 4f": 0.051, "Ir 5d": 0.078, "Au 5d": 0.025}}, "structure": {"cell": {"a": 4.24, "c": 21.576}, "sites": [["La", "6c", 0, 0, 0.261], ["Ir", "3a", 0, 0, 0], ["Au", "3b", 0, 0, 0.5]], "relaxed_in": "r²SCAN", "starting_structure": "a calculated one from the Alexandria database"}, "ground_state": {"method": "r²SCAN", "program": "our DFT code", "energy_above_hull_meV_per_atom": 39, "magnetic_order": "none"}, "notes_on_the_results": {"notes": ["Within 1.5 eV of the Fermi level the density of states, per eV and atom and averaged over about 0.1 eV, is highest (2.06) at +1.15 eV. It stays above half of that from +0.88 to +1.38 eV. Within 1.5 eV of the Fermi level it is lowest (0.052) at the lower end of that range.", "The remaining notes are on the crystal's structure and ground state.", "The crystal lies 39 meV per atom above another structure of this formula, one from our own calculations in space group C2/m."]}, "run_times": {"this_property": ["Our DFT code, r²SCAN single point with density of states (4 atoms, 10×10×10 k-mesh, 18×18×18 k-mesh for the density of states): 18 s on 16 vCPUs (AMD EPYC)."]}}